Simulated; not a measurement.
{"material": "amorphous Zr₀.₈Ga₀.₂O₁.₉ on 4H-SiC", "family": "amorphous insulators on GaN and silicon carbide", "design": {"channel": "4H-SiC", "host": "Zr", "guest": "Ga", "share": 0.2, "nitrogen": 0}, "what": "one cell of amorphous Zr₀.₈Ga₀.₂O₁.₉", "formula": "Ga8Zr32O76", "method": "Quenched from the melt with the learned potential PET-MAD, which also gave the vibrations, and relaxed with its cell in r²SCAN (our DFT code). The gap with vibrations is from one snapshot, so its difference from the gap at rest is noisy. A gap is at Γ. It passes over one filled level for every 20 anions, and up to as many empty ones that are spread over fewer than ten atoms. The optical permittivity is from r²SCAN in VASP.", "check_against_measurements": {"summary": "Barriers for holes were compared with 18 photoemission values from three groups, mostly of simple oxides on GaN. A change of insulator within one group's values was 0.63 eV off, against 1.03 eV for predicting no change, but among the metal oxides alone it was hardly better than predicting no change. Barriers for electrons failed the same check (1.6 eV off, no better than no change), and oxynitrides, the interface's own dipole and the other properties are unchecked.", "properties": {"barrier for holes": {"bar": "missed, with an error in a change of 0.63 eV, where 0.5 was allowed and predicting no change gives 1.03", "least_change_taken_as_resolved": "0.65 eV"}}, "failed": {"barrier for electrons": "an error in a change of 1.63 eV, against a bar of 0.50 and 1.60 for predicting no change"}}, "known_limit": "Against 12 measured cases on GaN and SiC, ten of this method's conduction edges were within about 0.8 eV, as often high as low. MgO's was about 3 eV too low, and that of an oxide of Al and Ti 1.5 eV too high. So a change in the barrier for electrons between insulators was no better than predicting none.", "caveats": ["By our own rule, a cell is partly crystallised if its cations' strongest Bragg peak is over half a perfect crystal's. Glassy ones have 0.15 to 0.4 of it, and some lie between.", "The hybrid's gaps of these glasses can miss those of real films by about 2 eV either way. Silica's is 9.9 eV against a measured 8.9 (Afanas'ev and Stesmans, 2000), and MgO's barriers on GaN are 2.3 eV for holes and 0.1 for electrons, against a measured 1.2 and 2.8 (Supardan and colleagues, 2019)."], "quench_ps": 14.1, "partly_crystallised": false, "density_g_cm3": 5.127, "optical_permittivity_zz": 4.238, "gap_ev": {"r2scan": 4.262, "hse06": 5.354, "dielectric_dependent_pbe0": 5.986, "dielectric_dependent_pbe0_with_vibrations": 5.685}, "cations": {"Ga": {"anions_around": 4.625, "median_bond_angstrom": 1.88}, "Zr": {"anions_around": 6.625, "median_bond_angstrom": 2.133}}, "largest_force_left_ev_angstrom": 0.048, "structure_from_learned_potential": {"lattice_angstrom": [[11.586, 0.0, 0.0], [0.0, 11.586, 0.0], [0.0, 0.0, 11.586]], "sites_fractional": [["Ga", 0.9494, 0.0053, 0.4257], ["O", 0.3026, 0.0588, 0.8757], ["O", 0.3368, 0.2772, 0.0081], ["O", 0.6541, 0.2736, 0.2007], ["O", 0.7869, 0.741, 0.8495], ["O", 0.6718, 0.0469, 0.2046], ["Zr", 0.9065, 0.6324, 0.1649], ["Ga", 0.8632, 0.8452, 0.9569], ["O", 0.3471, 0.7427, 0.5748], ["Zr", 0.0378, 0.0526, 0.1314], ["O", 0.025, 0.8021, 0.9868], ["O", 0.6901, 0.8886, 0.995], ["Zr", 0.3587, 0.1093, 0.706], ["Zr", 0.7582, 0.8933, 0.1671], ["O", 0.7043, 0.1755, 0.4117], ["O", 0.7673, 0.0602, 0.6634], ["O", 0.3866, 0.9003, 0.1689], ["Zr", 0.8112, 0.1834, 0.2423], ["O", 0.5113, 0.4393, 0.7299], ["O", 0.8422, 0.9112, 0.4968], ["Zr", 0.5079, 0.9858, 0.2608], ["Ga", 0.8561, 0.3646, 0.7267], ["O", 0.8903, 0.9532, 0.8362], ["O", 0.8879, 0.9744, 0.0631], ["Ga", 0.8598, 0.6012, 0.8676], ["Zr", 0.1081, 0.7678, 0.8322], ["O", 0.2568, 0.7112, 0.7731], ["O", 0.2117, 0.1219, 0.1016], ["O", 0.3013, 0.5018, 0.8146], ["O", 0.4861, 0.3394, 0.5023], ["O", 0.8921, 0.2462, 0.8157], ["O", 0.9266, 0.5515, 0.0007], ["O", 0.9454, 0.1397, 0.5178], ["O", 0.4106, 0.6694, 0.3225], ["Zr", 0.1331, 0.1286, 0.5712], ["Zr", 0.3573, 0.5177, 0.2031], ["O", 0.0731, 0.6666, 0.2161], ["O", 0.0502, 0.8522, 0.6903], ["O", 0.8963, 0.0263, 0.2782], ["Zr", 0.184, 0.8341, 0.5648], ["Zr", 0.1612, 0.7816, 0.1114], ["O", 0.3238, 0.2728, 0.7855], ["Zr", 0.3318, 0.2237, 0.1775], ["O", 0.4738, 0.7748, 0.0041], ["O", 0.5695, 0.3176, 0.9566], ["O", 0.992, 0.4577, 0.1751], ["Zr", 0.1725, 0.3708, 0.7118], ["Ga", 0.4673, 0.7446, 0.1691], ["O", 0.7488, 0.3114, 0.6161], ["O", 0.6641, 0.8783, 0.7239], ["Ga", 0.6294, 0.0371, 0.7574], ["Zr", 0.3827, 0.5941, 0.6812], ["Zr", 0.8669, 0.1161, 0.9117], ["Zr", 0.8043, 0.7491, 0.4381], ["O", 0.3902, 0.5048, 0.0181], ["Zr", 0.848, 0.4653, 0.3936], ["O", 0.6485, 0.4386, 0.3904], ["O", 0.5022, 0.9437, 0.8559], ["Zr", 0.8372, 0.8902, 0.6829], ["Zr", 0.9514, 0.5898, 0.6206], ["Zr", 0.1994, 0.191, 0.9266], ["O", 0.9969, 0.6404, 0.7862], ["Zr", 0.3063, 0.3391, 0.4657], ["O", 0.0266, 0.4537, 0.4133], ["O", 0.1382, 0.1843, 0.7345], ["O", 0.2879, 0.4573, 0.5984], ["O", 0.1217, 0.9204, 0.1938], ["O", 0.2238, 0.2531, 0.3224], ["O", 0.5331, 0.5847, 0.1737], ["O", 0.3115, 0.68, 0.1287], ["O", 0.7817, 0.5559, 0.2566], ["O", 0.0419, 0.1131, 0.9632], ["O", 0.5205, 0.594, 0.5629], ["O", 0.9361, 0.6374, 0.4224], ["O", 0.144, 0.3039, 0.5423], ["O", 0.4819, 0.6663, 0.8147], ["Zr", 0.0924, 0.4729, 0.0235], ["O", 0.2502, 0.986, 0.6357], ["O", 0.8797, 0.308, 0.3403], ["Zr", 0.5687, 0.2748, 0.3523], ["Zr", 0.1231, 0.6208, 0.3918], ["O", 0.0034, 0.2062, 0.2023], ["O", 0.815, 0.7393, 0.0741], ["O", 0.8396, 0.7282, 0.6152], ["O", 0.6852, 0.106, 0.8918], ["O", 0.4699, 0.0939, 0.0811], ["O", 0.4269, 0.367, 0.2608], ["O", 0.1617, 0.6221, 0.9762], ["O", 0.7926, 0.5018, 0.7691], ["O", 0.2458, 0.4966, 0.3532], ["O", 0.8064, 0.1911, 0.0634], ["O", 0.7925, 0.5186, 0.5451], ["O", 0.4479, 0.15, 0.3034], ["O", 0.121, 0.3571, 0.8977], ["Zr", 0.6235, 0.1851, 0.0397], ["Zr", 0.0742, 0.3466, 0.2821], ["O", 0.0029, 0.4268, 0.6801], ["O", 0.5997, 0.8306, 0.2139], ["O", 0.0962, 0.9764, 0.4759], ["O", 0.1073, 0.6508, 0.5686], ["Zr", 0.4254, 0.3839, 0.8882], ["O", 0.3106, 0.179, 0.5488], ["Zr", 0.6047, 0.7969, 0.875], ["Zr", 0.3922, 0.9522, 0.9891], ["Zr", 0.6098, 0.443, 0.5906], ["Ga", 0.6257, 0.5696, 0.2969], ["O", 0.2055, 0.4038, 0.1473], ["O", 0.5211, 0.1143, 0.6792], ["O", 0.2529, 0.8346, 0.9629], ["O", 0.6443, 0.6931, 0.4028], ["Ga", 0.7877, 0.1701, 0.5516], ["O", 0.1886, 0.7758, 0.4026], ["O", 0.8526, 0.7909, 0.2783], ["Zr", 0.3416, 0.6565, 0.937], ["Zr", 0.4741, 0.745, 0.4556], ["O", 0.4914, 0.9102, 0.4139]]}, "structure_after_r2scan": {"lattice_angstrom": [[11.125, -0.305, -0.383], [-0.305, 11.857, 0.196], [-0.383, 0.196, 11.547]], "sites_fractional": [["Ga", 0.937, 0.9732, 0.4042], ["O", 0.2898, 0.0543, 0.8639], ["O", 0.344, 0.2662, 0.0108], ["O", 0.6609, 0.2749, 0.1964], ["O", 0.7471, 0.7055, 0.8776], ["O", 0.6702, 0.0521, 0.1996], ["Zr", 0.9274, 0.6257, 0.1448], ["Ga", 0.846, 0.8203, 0.9724], ["O", 0.3702, 0.7741, 0.5998], ["Zr", 0.0249, 0.0661, 0.1235], ["O", 0.0093, 0.7514, 0.0296], ["O", 0.682, 0.8764, 0.9858], ["Zr", 0.3667, 0.1089, 0.7051], ["Zr", 0.7621, 0.9032, 0.171], ["O", 0.7058, 0.1759, 0.4132], ["O", 0.8006, 0.0836, 0.6978], ["O", 0.3617, 0.8863, 0.1619], ["Zr", 0.8203, 0.1946, 0.2389], ["O", 0.5109, 0.4273, 0.7431], ["O", 0.832, 0.9115, 0.5096], ["Zr", 0.4992, 0.9876, 0.2481], ["Ga", 0.8701, 0.3873, 0.707], ["O", 0.9345, 0.8802, 0.8453], ["O", 0.8865, 0.9603, 0.0535], ["Ga", 0.8249, 0.5799, 0.8552], ["Zr", 0.0852, 0.7683, 0.8599], ["O", 0.2385, 0.7103, 0.7977], ["O", 0.2031, 0.1202, 0.0937], ["O", 0.2891, 0.4931, 0.8068], ["O", 0.507, 0.3441, 0.5036], ["O", 0.8785, 0.2934, 0.832], ["O", 0.8953, 0.5244, 0.9933], ["O", 0.9449, 0.1188, 0.4998], ["O", 0.3657, 0.6298, 0.3496], ["Zr", 0.1284, 0.1305, 0.5488], ["Zr", 0.3489, 0.5138, 0.2077], ["O", 0.0875, 0.6755, 0.2368], ["O", 0.0572, 0.8128, 0.6784], ["O", 0.8978, 0.0427, 0.2614], ["Zr", 0.1887, 0.8434, 0.556], ["Zr", 0.1771, 0.8061, 0.1479], ["O", 0.3254, 0.2653, 0.7867], ["Zr", 0.3103, 0.2346, 0.1822], ["O", 0.4533, 0.7758, 0.9874], ["O", 0.5772, 0.3126, 0.9551], ["O", 1.0, 0.4631, 0.174], ["Zr", 0.1757, 0.363, 0.6986], ["Ga", 0.4687, 0.7468, 0.1487], ["O", 0.8, 0.3286, 0.5712], ["O", 0.6737, 0.8843, 0.7275], ["Ga", 0.6233, 0.0275, 0.7554], ["Zr", 0.353, 0.6057, 0.6776], ["Zr", 0.8543, 0.1417, 0.8839], ["Zr", 0.8198, 0.7383, 0.4505], ["O", 0.3962, 0.4943, 0.0241], ["Zr", 0.8499, 0.4513, 0.4173], ["O", 0.6627, 0.4448, 0.3705], ["O", 0.4823, 0.9402, 0.8277], ["Zr", 0.8482, 0.8877, 0.6842], ["Zr", 0.9977, 0.6313, 0.6286], ["Zr", 0.1971, 0.1845, 0.9157], ["O", 0.9739, 0.6353, 0.8028], ["Zr", 0.3189, 0.3409, 0.4615], ["O", 0.0231, 0.4985, 0.4034], ["O", 0.1216, 0.1848, 0.7124], ["O", 0.2998, 0.4465, 0.5929], ["O", 0.1061, 0.936, 0.2007], ["O", 0.216, 0.2398, 0.3289], ["O", 0.5274, 0.6022, 0.1913], ["O", 0.3106, 0.6707, 0.1238], ["O", 0.8187, 0.5956, 0.2967], ["O", 0.0253, 0.1139, 0.9443], ["O", 0.5032, 0.5989, 0.5751], ["O", 0.0091, 0.7228, 0.4695], ["O", 0.1316, 0.3066, 0.5152], ["O", 0.4701, 0.6512, 0.8188], ["Zr", 0.0671, 0.4415, 0.0108], ["O", 0.247, 0.9943, 0.6293], ["O", 0.9009, 0.3093, 0.3477], ["Zr", 0.5767, 0.2805, 0.349], ["Zr", 0.1644, 0.6244, 0.3964], ["O", 0.0052, 0.2259, 0.1858], ["O", 0.8008, 0.7379, 0.1142], ["O", 0.8309, 0.7331, 0.6332], ["O", 0.6716, 0.1018, 0.8897], ["O", 0.4753, 0.0611, 0.0602], ["O", 0.4216, 0.3686, 0.2781], ["O", 0.1477, 0.5835, 0.9767], ["O", 0.7563, 0.4877, 0.741], ["O", 0.2299, 0.4669, 0.3466], ["O", 0.8104, 0.1826, 0.0543], ["O", 0.8427, 0.5632, 0.5376], ["O", 0.4506, 0.1532, 0.28], ["O", 0.1247, 0.3407, 0.8874], ["Zr", 0.6207, 0.1755, 0.0383], ["Zr", 0.0765, 0.3564, 0.2977], ["O", 0.0205, 0.453, 0.6771], ["O", 0.5904, 0.8422, 0.2065], ["O", 0.0943, 0.9704, 0.4622], ["O", 0.1798, 0.6352, 0.5807], ["Zr", 0.4265, 0.3815, 0.8967], ["O", 0.3143, 0.1912, 0.5539], ["Zr", 0.5874, 0.7901, 0.8618], ["Zr", 0.3796, 0.9427, 0.9688], ["Zr", 0.5975, 0.4627, 0.6148], ["Ga", 0.6481, 0.5893, 0.3006], ["O", 0.2065, 0.3874, 0.1421], ["O", 0.5318, 0.1151, 0.6618], ["O", 0.2128, 0.8499, 0.9765], ["O", 0.6368, 0.6987, 0.411], ["Ga", 0.8049, 0.1694, 0.5511], ["O", 0.244, 0.7884, 0.4028], ["O", 0.8572, 0.8419, 0.3137], ["Zr", 0.3254, 0.6326, 0.9393], ["Zr", 0.4505, 0.749, 0.4525], ["O", 0.4855, 0.9075, 0.399]]}, "run_times": ["r²SCAN and HSE06 on the channel's crystal in our DFT code (8 atoms): 8 s on 16 vCPUs (Intel Xeon).", "melt, quench and vibrations of the glass with PET-MAD, 6 runs (116 atoms): 1,118 to 2,377 s each on 4 vCPUs (AMD EPYC, Intel Xeon).", "r²SCAN relaxation of the glass in our DFT code, 6 runs (116 atoms): 289 to 874 s each on 16 vCPUs (AMD EPYC, Intel Xeon).", "levels of the glass in our DFT code, once with HSE06 and twice with dielectric-dependent PBE0, 6 runs (116 atoms): 383 to 644 s each on 16 vCPUs (AMD EPYC, Intel Xeon).", "melt and quench of the insulator on the channel with PET-MAD, 10 runs (267 atoms): 562 to 1,664 s each on 16 vCPUs (AMD EPYC, Intel Xeon).", "r²SCAN relaxation of the stack in our DFT code, 10 runs (363 atoms): 187 to 596 s each on 16 vCPUs (AMD EPYC, Intel Xeon)."]}